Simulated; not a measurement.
{"formula": "Nb2NiRuSn2", "space_group": "I-42d", "property": "band gap under pressure", "method": {"name": "r²SCAN, from cells of slightly less and more volume with the shape and atoms relaxed, at 0 K", "program": "dft", "known_error": "In our tests of r²SCAN on nine mostly stiff crystals without moments, the gap's dE/d ln V was on average 1.0 eV from the measured one and its dE/dP 7 meV per GPa, though a soft crystal's error per GPa can be many times that."}, "notes": ["The slopes leave out spin–orbit coupling, which can change them.", "The remaining notes are on the crystal's structure and ground state.", "In an intermetallic compound, boride, carbide or silicide of a transition metal, the gap in r²SCAN can be too wide as well as too narrow."], "caution": "Some of these results are doubtful; see the notes after them.", "values": {"gap_slope_with_pressure_meV_per_GPa": -3.8, "gap_slope_with_log_volume_eV": 0.62, "least_direct_gap_slope_with_log_volume_eV": 0.64, "hydrostatic_bulk_modulus_GPa": 163}, "structure": {"cell": {"a": 6.085, "c": 12.134}, "sites": [["Nb", "8d", 0.2532, 0.25, 0.125], ["Ni", "4a", 0, 0, 0], ["Ru", "4b", 0, 0, 0.5], ["Sn", "8d", 0.7626, 0.25, 0.125]], "relaxed_in": "r²SCAN", "starting_structure": "a calculated one from the Open Quantum Materials Database"}, "ground_state": {"method": "r²SCAN", "program": "dft", "energy_above_hull_meV_per_atom": 0, "band_gap_eV": 0.36, "band_gap_with_spin_orbit_eV": 0.36, "magnetic_order": "none"}, "notes_on_the_results": {"notes": ["With 1% less and more volume (steps of 0.01 in ln V), and the shape and atoms relaxed, the pressure changes by +1.66 and −1.59 GPa, which is a bulk modulus of 163 GPa. Each 1% of volume changes a by 0.33% and c by 0.34%.", "The r²SCAN gap changes by −6 meV when squeezed and by +6 meV when stretched, so dE/d ln V is 0.62 eV and dE/dP is −3.8 meV per GPa.", "The least direct gap changes by −6 meV when squeezed and by +7 meV when stretched, so its dE/d ln V is 0.64 eV and its dE/dP is −4.0 meV per GPa.", "A slope of under 1 eV in the volume is within the method's error, so even its sign is unsure."]}, "run_times": {"this_property": ["r²SCAN relaxation in a fixed cell, 5 runs (12 atoms, 200 k-points): from 11 s (1 step) to 23 s (4 steps) on 16 vCPUs (AMD EPYC), summing to 80 s.", "r²SCAN single point with band energies, 3 runs (12 atoms, 5×5×5 k-mesh, bands at 33 k-points): 25 to 26 s each on 4 vCPUs (AMD EPYC), summing to 76 s.", "Together these used 26 vCPU-minutes."]}}